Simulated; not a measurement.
{"formula": "LaGa3", "space_group": "P6_3/mmc", "property": "optical response and colour of a metal", "method": {"name": "r²SCAN", "program": "dft", "known_error": "In our tests on 21 metals, its reflectance near 633 nm missed the measured one by 4 percentage points in the median, but by 19 to 28 in copper, TiN and AuAl₂, and in an earlier test by 38 in VN."}, "notes": ["The spectrum is that of independent particles, without local fields or spin–orbit coupling. The free electrons' damping isn't calculated, but taken as 0.1 eV. The transitions between bands are smeared by 0.1 eV, and their lifetimes, which would smooth peaks and dips, are left out.", "A reflectance is a flat surface's at normal incidence, and the colour is that of its mirror reflection in daylight. They and ε are means over polarisations. The film is free-standing and has that mean ε, and the sunlight is AM1.5G. The sphere is far smaller than the wavelength, and a value for a range is a mean over photon energy.", "r²SCAN misplaces the f levels of La, so the transitions from or to them are unreliable.", "The lowest plasmon is taken as the first energy at which ε₁ rises through zero with an ε₂ under 2, or under 5 if that zero is sharp. The strongest peak of energy loss can lie far higher. Over 8 eV ε₁ often grazes zero, so the plasmon can be many eV wide, and another zero could have counted. Its energy hasn't been tested against measurement."], "values": {"unscreened_plasma_energy_of_free_electrons_eV": 3.95, "least_unscreened_plasma_energy_over_polarisations_eV": 2.89, "polarisation_of_plasmon_and_onset": "along c", "lowest_plasmon_eV": 13.21, "interband_onset_eV": null, "reflectance_percent": {"450 nm": 61, "550 nm": 64, "633 nm": 69, "650 nm": 69}, "permittivity_at_633_nm": {"ε1": -13, "ε2": 29}, "interband_ε2": {"0.5 eV": 40, "0.75 eV": 38, "1 eV": 43, "1.25 eV": 41, "1.5 eV": 48, "2 eV": 27, "3 eV": 13, "5 eV": 11}, "plasmonic_quality_−ε1/ε2_at_633_nm": 0.46, "colour_CIELAB": {"L*": 84, "a*": 3, "b*": 4, "C*": 5}, "sunlight_absorbed_by_an_opaque_piece_percent": 36, "daylight_through_a_10_nm_film_percent": 20, "width_of_hyperbolic_range_eV": 0.0, "absorption_of_a_small_sphere_in_water_um2_per_um3": {"400 to 700 nm": 14, "700 to 1350 nm": 3.0}, "mean_interband_ε2_from_800_to_2500_nm": 42}, "structure": {"cell": {"a": 6.652, "c": 4.515}, "sites": [["La", "2c", "1/3", "2/3", 0.25], ["Ga", "6h", 0.8629, 0.7258, 0.25]], "relaxed_in": "r²SCAN", "starting_structure": "a calculated one from the Open Quantum Materials Database"}, "ground_state": {"method": "r²SCAN", "program": "dft", "energy_above_hull_meV_per_atom": 27, "magnetic_order": "none"}, "notes_on_the_results": {"notes": ["The free electrons' plasma energy is 3.95 eV (2.9 across c and 5.5 along c). The plasmon is given for light polarised along c, where the crystal conducts best. That polarisation's ε₁ first rises through zero at 0.93 eV, but with an ε₂ of 46 that is too damped to count as a plasmon. The lowest zero that is sharp, or has little loss, is the plasmon at 13.21 eV.", "Up to 8 eV, the mean ε₂ of the transitions between bands has a local peak of 48 at 1.5 eV. For light polarised along c, the ε₂ of the transitions between bands is already over 1 at 0.3 eV, the lowest energy that is looked at, so no onset is given. A clear window, in which it stays under 1 just above the plasmon, is looked for only where the plasmon lies under 5 eV.", "At 633 nm, by axis, ε is −7.8 + 30i across c and −24 + 27i along c. Depending on the polarisation, it reflects 65% across c and 77% along c, a contrast of 12 points.", "The absorption of a small sphere of it in water has no strong, clear peak between 0.5 and 5 eV, but rises to 48 μm² per μm³ by 5 eV. The sphere's plasmon needs ε₁ near −3.5 and a small ε₂.", "From 1.17 eV to 1.71 eV, ε₁ is negative for one polarisation and positive for another, and that is the widest of several such stretches. But to count as hyperbolic it has to be larger in size than ε₂ in both, and no such range is 0.05 eV wide. Within that stretch it comes nearest at 1.50 eV, where ε is 12 + 39i across c and −22 + 67i along c.", "The remaining notes are on the crystal's structure and ground state.", "The crystal lies 27 meV per atom above another structure of this formula, one built by analogy with a form of PrZn₃, in space group C2/m."]}, "run_times": {"this_property": ["r²SCAN single point with independent-particle optics (8 atoms, 490 k-points, 125 bands, k·p interpolation between the k-points): 77 s on 4 vCPUs (AMD EPYC)."]}}